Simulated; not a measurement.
{"stack": "amorphous SiO₂ on β-Ga₂O₃(001)", "model": "The clean cell has 289 atoms and is 12.2 × 12.3 Å in the plane. It repeats 11 Å of β-Ga₂O₃ and 13 Å of amorphous SiO₂, with no vacuum. The periodic stack has 11 Å of β-Ga₂O₃(001), at its own lattice, and 13 Å of amorphous SiO₂, with two abrupt interfaces and no hydrogen. The glass was melted and quenched between the crystal's faces, with springs to keep the crystal whole, on the learned potential NEP89, and then annealed on the learned potential PET-MAD, while a restraint kept the layers from polarising along the normal. This one was chosen from 8 that r²SCAN relaxed, by their energies, gaps, built-in fields and odd coordinations. r²SCAN aged it by keeping whichever of 420 local disturbances lowered it, and relaxed its atoms and its period. In r²SCAN its highest filled orbital is a tail state, mostly on one O atom. That lies in the gap, 0.8 eV over the fourth highest, and can take a hole from a defect. It is one model of many possible local structures.", "method": "Plane-wave PAW DFT, with waves that fade out about a cutoff of 510 eV and end at 561, the one k-point (¼, ¼, ¼) and 0.01 eV of Gaussian smearing. The meta-GGA r²SCAN and the screened hybrid HSE06 each relaxed all the atoms, at a fixed lattice. A layer's band edges are calculated apart, in the same functional on a k-mesh, and lined up by the potential at its inner atoms. They are the bulk material's, and lack a thin layer's confinement, though a monolayer's are those of the lone sheet. A crystal's have r²SCAN's shift from spin–orbit coupling, which nothing else has, and a glass's lie in the tails of its bands. The edges of β-Ga₂O₃ are its own crystal's, with the stack's lattice, over the whole zone and with r²SCAN's shift from spin–orbit coupling. The edges of amorphous SiO₂ are the mean highest filled and lowest empty levels of 6 bulk cells of about 110 atoms, less any on an atom that lacks a bond. They lie in its bands' tails, lack spin–orbit coupling, and in HSE06 scatter by 0.03 and 0.02 eV. Learned potentials quenched those cells, which were picked from more for a low energy and a wide gap, and DFT relaxed them.", "known_errors": "Against 36 measured valence offsets at insulators, HSE06 was 0.73 eV off on average (36% of their size), mostly too low. That missed our marks, but beat predicting no change between like cases. Against 21 measured barriers for electrons, counted from either edge of the channel, HSE06 was 0.62 eV off on average (19% of their size). That missed our marks, but beat predicting no change between like cases. Laboratories differ by over 1 eV on several of these pairs, and many samples have an interlayer that these stacks lack. This stack's HSE06 barrier for holes from β-Ga₂O₃ into amorphous SiO₂, as a mean over its interfaces, is 0.94 eV (94%) under the median of 3 laboratories' measurements, which span 0.8 eV. So small an interface with a glass has a dipole of its own: over the unstrained models of SiO₂ on Si(001), HSE06's barrier for holes runs from 3.4 to 4.1 eV, a range of 18%. G₀W₀'s edges aren't shown to be better than the hybrids'. It has no vertex terms or vibrations, its gap of Si is 1.41 eV, or 26% over the 1.12 measured at room temperature, and a start from r²SCAN made seven crystals' gaps 6 to 15% narrower.", "band_offsets": [{"at": "interface 1, β-Ga₂O₃(001) under amorphous SiO₂", "from": "β-Ga₂O₃", "into": "amorphous SiO₂", "barrier for holes, eV": {"HSE06": 0.16, "HISS": 0.16, "TASK": 0.23, "r²SCAN": 0.21}, "barrier for electrons, eV": {"HSE06": 3.12, "HISS": 3.03, "TASK": 4.05, "r²SCAN": 3.13}}, {"at": "interface 2, β-Ga₂O₃(001) over amorphous SiO₂", "from": "β-Ga₂O₃", "into": "amorphous SiO₂", "barrier for holes, eV": {"HSE06": -0.05, "HISS": -0.08, "TASK": -0.05, "r²SCAN": -0.05}, "barrier for electrons, eV": {"HSE06": 3.33, "HISS": 3.27, "TASK": 4.32, "r²SCAN": 3.39}}], "layers": [{"material": "β-Ga₂O₃", "heights_angstrom": [0.0, 11.3], "bulk_gap_eV": {"HSE06": 4.19, "HISS": 5.35, "TASK": 4.22, "r²SCAN": 3.02}, "the edges' shifts by G₀W₀ from HSE06, in the bulk crystal, eV": {"valence": -1.09, "conduction": 0.18}, "HSE06's slope of an electron's energy along z, eV/nm, by a fit that is drawn towards zero where the sites scatter": 0.05}, {"material": "amorphous SiO₂", "heights_angstrom": [11.3, 24.5], "bulk_gap_eV": {"HSE06": 7.47, "HISS": 8.54, "TASK": 8.5, "r²SCAN": 6.36}, "HSE06's slope of an electron's energy along z, eV/nm, by a fit that is drawn towards zero where the sites scatter": 0.12}], "this_cell's_own_gap_at_its_k_point_eV": {"HSE06": 3.87, "HISS": 4.89, "TASK": 3.78, "r²SCAN": 2.72}, "structure_in_HSE06": {"lattice_angstrom": [[12.159, 0.0, 0.0], [0.0, 12.257, 0.0], [0.0, 0.0, 24.453]], "symbols": ["Ga", "Ga", "Ga", "Ga", "Ga", "Ga", "Ga", "Ga", "Ga", "Ga", "Ga", "Ga", "Ga", "Ga", "Ga", "Ga", "Ga", "Ga", "Ga", "Ga", "Ga", "Ga", "Ga", "Ga", "Ga", "Ga", "Ga", "Ga", "Ga", "Ga", "Ga", "Ga", "Ga", "Ga", "Ga", "Ga", "Ga", "Ga", "Ga", "Ga", "Ga", "Ga", "Ga", "Ga", "Ga", "Ga", "Ga", "Ga", "Ga", "Ga", "Ga", "Ga", "Ga", "Ga", "Ga", "Ga", "Ga", "Ga", "Ga", "Ga", "Ga", "Ga", "Ga", "Ga", "O", "O", "O", "O", "O", "O", "O", "O", "O", "O", "O", "O", "O", "O", "O", "O", "O", "O", "O", "O", "O", "O", "O", "O", "O", "O", "O", "O", "O", "O", "O", "O", "O", "O", "O", "O", "O", "O", "O", "O", "O", "O", "O", "O", "O", "O", "O", "O", "O", "O", "O", "O", "O", "O", "O", "O", "O", "O", "O", "O", "O", "O", "O", "O", "O", "O", "O", "O", "O", "O", "O", "O", "O", "O", "O", "O", "O", "O", "O", "O", "O", "O", "O", "O", "O", "O", "O", "O", "O", "O", "O", "O", "O", "O", "O", "O", "Si", "Si", "Si", "Si", "Si", "Si", "Si", "Si", "Si", "Si", "Si", "Si", "Si", "Si", "Si", "Si", "Si", "Si", "Si", "Si", "Si", "Si", "Si", "Si", "Si", "Si", "Si", "Si", "Si", "Si", "Si", "Si", "Si", "Si", "Si", "Si", "Si", "Si", "Si", "Si", "Si", "Si", "Si", "O", "O", "O", "O", "O", "O", "O", "O", "O", "O", "O", "O", "O", "O", "O", "O", "O", "O", "O", "O", "O", "O", "O", "O", "O", "O", "O", "O", "O", "O", "O", "O", "O", "O", "O", "O", "O", "O", "O", "O", "O", "O", "O", "O", "O", "O", "O", "O", "O", "O", "O", "O", "O", "O", "O", "O", "O", "O", "O", "O", "O", "O", "O", "O", "O", "O", "O", "O", "O", "O", "O", "O", "O", "O", "O", "O", "O", "O", "O", "O", "O", "O", "O", "O", "O", "O"], "positions_angstrom": [[9.32, 1.47, 0.21], [11.13, 6.38, 0.97], [6.4, 0.33, 1.2], [8.01, 6.43, 1.03], [3.29, 0.49, 1.13], [4.77, 6.27, 1.16], [0.04, 0.36, 1.25], [2.12, 7.16, 0.3], [11.01, 3.22, 2.03], [7.93, 3.23, 1.99], [9.45, 9.34, 1.67], [4.72, 3.26, 1.86], [6.43, 9.04, 1.93], [1.73, 3.13, 1.97], [3.6, 9.54, 1.58], [0.38, 9.28, 1.86], [9.4, 5.0, 3.85], [10.88, 10.99, 3.8], [6.29, 4.96, 3.91], [7.95, 11.07, 3.76], [3.22, 4.92, 3.9], [4.93, 11.1, 3.84], [0.36, 4.95, 3.91], [1.78, 11.04, 3.89], [9.44, 1.66, 4.52], [10.93, 7.81, 4.47], [6.39, 1.72, 4.5], [7.86, 7.79, 4.51], [3.33, 1.67, 4.61], [4.81, 7.84, 4.48], [0.29, 1.58, 4.59], [1.81, 7.84, 4.45], [10.9, 5.06, 6.76], [7.87, 5.04, 6.8], [9.39, 11.12, 6.8], [4.84, 4.99, 6.79], [6.4, 11.14, 6.78], [1.8, 5.03, 6.89], [3.34, 11.12, 6.79], [0.29, 11.09, 6.84], [10.95, 1.69, 7.51], [7.92, 1.79, 7.44], [9.39, 7.93, 7.43], [4.9, 1.72, 7.43], [6.35, 7.89, 7.45], [1.74, 1.7, 7.54], [3.34, 7.88, 7.44], [0.27, 7.93, 7.41], [9.33, 3.57, 9.5], [10.81, 9.11, 10.22], [6.35, 3.59, 9.48], [7.95, 9.66, 9.4], [3.44, 3.47, 9.36], [4.87, 9.74, 9.49], [0.13, 3.49, 9.28], [1.82, 9.57, 9.43], [9.39, 0.26, 10.25], [10.92, 6.27, 10.07], [6.55, 0.28, 10.15], [7.79, 6.55, 10.29], [3.26, 0.2, 10.29], [4.75, 6.35, 10.07], [0.34, 11.31, 10.94], [1.82, 6.29, 10.22], [4.81, 4.48, 5.06], [6.39, 2.15, 6.29], [9.4, 10.69, 5.02], [3.37, 10.72, 4.99], [4.84, 8.24, 6.26], [1.84, 8.17, 6.26], [6.42, 10.71, 5.01], [3.32, 2.08, 6.4], [7.86, 4.61, 5.0], [1.8, 4.53, 5.15], [7.83, 8.18, 6.26], [10.92, 4.63, 4.99], [10.91, 8.21, 6.25], [0.27, 2.13, 6.31], [0.26, 10.72, 5.03], [9.45, 2.12, 6.3], [9.4, 6.85, 4.16], [7.9, 0.78, 4.13], [0.27, 6.0, 7.13], [7.89, 12.18, 7.03], [1.82, 12.1, 7.09], [6.33, 5.96, 7.11], [4.87, 0.74, 4.26], [3.31, 6.84, 4.2], [4.86, 12.1, 7.17], [6.32, 6.84, 4.15], [1.84, 0.67, 4.24], [10.92, 12.07, 7.17], [3.35, 5.96, 7.17], [10.92, 0.68, 4.17], [0.3, 6.84, 4.16], [9.39, 6.0, 7.12], [9.41, 3.08, 3.23], [10.78, 3.75, 8.12], [7.88, 9.04, 3.16], [3.39, 9.81, 8.13], [11.02, 9.08, 3.14], [0.48, 9.71, 8.0], [0.23, 2.95, 3.32], [4.89, 3.64, 8.12], [1.82, 3.66, 8.21], [6.31, 9.82, 8.08], [7.87, 3.7, 8.12], [3.32, 2.93, 3.25], [1.82, 9.21, 3.17], [9.27, 9.74, 7.97], [6.36, 3.08, 3.12], [4.92, 9.18, 3.17], [0.26, 1.7, 8.8], [7.82, 7.68, 8.8], [9.42, 11.06, 2.48], [1.76, 4.94, 2.61], [10.93, 7.69, 8.83], [7.91, 5.1, 2.41], [6.36, 1.67, 8.9], [1.88, 7.66, 8.93], [9.4, 1.67, 8.94], [4.71, 5.09, 2.63], [3.48, 11.3, 2.36], [6.42, 11.3, 2.54], [3.26, 1.62, 9.03], [10.89, 5.1, 2.39], [0.29, 11.22, 2.48], [4.84, 7.73, 8.82], [1.8, 11.47, 9.84], [9.57, 7.41, 1.27], [3.54, 7.7, 1.38], [4.77, 3.25, 10.8], [11.62, 12.02, 24.12], [1.65, 1.24, 1.5], [0.27, 5.28, 9.78], [4.93, 11.68, 10.09], [6.31, 5.43, 9.92], [0.5, 7.44, 1.17], [11.29, 7.83, 18.52], [6.7, 11.79, 24.07], [11.09, 9.62, 0.62], [10.83, 11.5, 10.23], [10.69, 1.48, 1.43], [3.26, 5.23, 9.83], [7.94, 11.54, 9.63], [9.75, 8.51, 13.64], [0.38, 9.46, 10.68], [9.83, 5.88, 13.17], [6.37, 7.23, 1.31], [3.25, 5.71, 24.45], [9.3, 5.42, 10.06], [2.42, 8.39, 13.09], [7.14, 7.31, 11.82], [4.91, 1.42, 1.42], [5.66, 6.1, 22.77], [10.7, 1.24, 12.5], [9.86, 11.53, 20.61], [7.79, 9.52, 0.57], [3.43, 0.27, 23.84], [4.53, 0.18, 21.41], [9.79, 5.37, 16.6], [5.65, 4.55, 23.28], [11.08, 12.13, 13.34], [2.26, 4.29, 19.66], [10.43, 8.24, 17.19], [3.69, 8.47, 12.08], [0.76, 9.63, 16.71], [0.08, 8.83, 19.42], [0.86, 0.1, 15.44], [2.63, 7.24, 20.2], [11.35, 10.5, 23.71], [3.05, 7.63, 17.19], [6.89, 4.87, 17.17], [8.94, 9.9, 13.76], [9.97, 10.06, 21.19], [1.43, 7.08, 13.28], [3.24, 12.07, 22.34], [7.95, 9.72, 16.62], [9.81, 4.35, 13.7], [11.58, 2.58, 12.22], [9.63, 0.53, 19.65], [0.03, 4.02, 23.65], [5.22, 3.93, 19.5], [3.01, 4.23, 23.82], [4.7, 0.99, 20.01], [11.98, 1.22, 18.04], [6.59, 8.81, 12.09], [4.89, 3.17, 12.45], [2.31, 1.53, 13.02], [1.95, 9.56, 23.3], [7.74, 2.47, 12.09], [6.91, 11.53, 18.91], [8.42, 4.25, 23.39], [5.31, 4.98, 14.74], [5.81, 7.44, 16.19], [1.92, 1.49, 20.31], [2.46, 5.17, 15.61], [10.11, 2.47, 21.99], [10.63, 7.31, 13.06], [0.24, 4.03, 17.26], [5.39, 6.63, 21.24], [7.12, 9.2, 21.07], [6.62, 10.19, 24.05], [10.01, 1.9, 20.47], [3.89, 4.47, 15.33], [9.64, 4.46, 15.28], [0.84, 0.6, 16.97], [11.07, 3.14, 10.76], [5.64, 4.55, 0.47], [1.86, 8.48, 16.56], [7.8, 3.34, 10.7], [10.06, 10.25, 22.8], [1.56, 4.23, 23.16], [6.26, 3.88, 18.27], [9.43, 1.33, 22.91], [2.09, 6.08, 14.35], [8.72, 9.08, 20.96], [9.81, 11.15, 13.2], [6.24, 6.35, 17.32], [8.67, 3.32, 13.1], [2.17, 7.99, 23.15], [4.43, 8.16, 16.56], [3.92, 6.99, 11.52], [2.03, 9.84, 0.51], [0.66, 9.92, 18.33], [3.2, 1.13, 19.39], [6.72, 10.35, 20.01], [0.2, 3.38, 0.7], [8.09, 0.37, 19.2], [5.28, 9.72, 0.5], [2.92, 0.45, 12.03], [1.27, 6.32, 11.89], [5.33, 4.54, 13.18], [7.52, 9.75, 13.01], [11.62, 2.64, 17.38], [3.51, 2.65, 13.12], [4.23, 3.89, 22.82], [8.03, 0.96, 11.48], [3.94, 7.34, 21.16], [6.95, 3.69, 22.92], [2.71, 6.09, 16.9], [6.5, 4.34, 15.67], [11.23, 3.68, 13.34], [0.28, 11.58, 12.7], [8.29, 5.77, 23.84], [8.99, 3.45, 0.31], [11.29, 9.45, 20.54], [5.1, 8.93, 12.76], [9.12, 9.22, 10.71], [7.82, 1.49, 1.28], [1.24, 4.15, 15.97], [1.21, 10.79, 15.68], [9.32, 3.89, 22.11], [6.47, 7.74, 20.78], [10.88, 7.44, 11.46], [7.15, 10.85, 17.47], [5.55, 5.24, 20.4], [11.22, 5.12, 17.27], [6.64, 9.61, 22.56], [0.45, 9.94, 22.91], [11.56, 2.93, 22.61], [2.97, 10.45, 22.41], [2.03, 3.06, 20.69], [6.95, 8.56, 16.09], [9.83, 6.97, 16.37], [11.49, 0.25, 14.86], [10.58, 0.47, 18.34], [1.97, 0.57, 21.63], [8.48, 4.96, 17.45], [5.56, 0.15, 18.95], [12.08, 7.39, 13.79], [3.4, 9.41, 10.75], [6.22, 2.24, 12.63], [6.38, 9.46, 10.6], [3.71, 4.12, 18.95], [0.57, 1.26, 19.47], [3.23, 7.7, 18.77], [1.28, 8.14, 20.28], [1.01, 2.28, 12.28], [11.44, 9.1, 16.27], [5.32, 2.49, 20.24], [2.15, 5.71, 20.38], [1.11, 4.23, 18.57], [5.55, 6.59, 14.83], [11.4, 5.4, 23.9], [8.64, 10.31, 15.29], [9.12, 9.13, 17.58], [1.89, 0.94, 14.48], [3.14, 3.27, 0.68]]}, "run_times": ["r²SCAN relaxation (289 atoms): 96 s on 16 vCPUs (AMD EPYC).", "r²SCAN single point with a search for lower states in the DFT code (289 atoms): 161 s on 16 vCPUs (AMD EPYC).", "HSE06 relaxation (289 atoms): 255 s on 32 vCPUs (AMD EPYC).", "HSE06 single point with a search for lower states in the DFT code (289 atoms): 42 s on one H200.", "HISS single point with a search for lower states in the DFT code (289 atoms): 61 s on one H200.", "TASK single point with a search for lower states in the DFT code (289 atoms): 181 s on 16 vCPUs (AMD EPYC)."]}